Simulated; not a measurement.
{"formula": "WO3", "space_group": "Pm", "property": "Bader charges", "method": {"name": "r²SCAN, with Bader's analysis of the density", "program": "our DFT code", "known_error": "In our tests on over 100 crystals, our DFT code's and VASP's mean charges of an element differed by 0.01 e in the median, and by about 0.3 e at most, in perchlorates, where our DFT code's match a calculation with all the electrons."}, "notes": ["Sites are numbered by element in the order of the structure's list, and are given only where an element's atoms differ by 0.05 e or more.", "A Bader charge is not an oxidation state: in a salt it's usually smaller, and in an alloy it also counts how the atoms share the space.", "Our own script averages the atoms' charges, and gives any maximum of the density on a bond between two like atoms of a non-metal or metalloid to those atoms.", "The values leave out spin–orbit coupling.", "The remaining notes are on the crystal's structure and ground state.", "In a wide-gap oxide of Ti, V, Nb, Ta, Mo or W, the gap in r²SCAN is typically 0 to 15% below the measured edge of absorption, by our tests.", "With spin–orbit coupling a gap in r²SCAN is usually too narrow, so it needn't be nearer the real one than the gap without."], "caution": "The crystal's structure or ground state is in some doubt; see the notes after the results.", "structure": {"cell": {"a": 7.648, "b": 7.25, "c": 8.109, "beta": 100.1}, "sites": [["W", "1a", 0, 0, 0], ["W", "1a", 0.4863, 0, 0.0336], ["W", "1b", 0.5998, 0.5, 0.6068], ["W", "2c", 0.2194, 0.2549, 0.6977], ["W", "2c", 0.8427, 0.2444, 0.3269], ["O", "1a", 0.2333, 0, 0.6457], ["O", "1a", 0.2919, 0, 0.1196], ["O", "1a", 0.7708, 0, 0.9365], ["O", "1a", 0.865, 0, 0.4137], ["O", "1b", 0.2127, 0.5, 0.7809], ["O", "1b", 0.7062, 0.5, 0.808], ["O", "1b", 0.8517, 0.5, 0.2741], ["O", "2c", 0.0515, 0.2924, 0.5176], ["O", "2c", 0.0731, 0.1794, 0.8594], ["O", "2c", 0.4074, 0.3259, 0.5945], ["O", "2c", 0.4257, 0.185, 0.8882], ["O", "2c", 0.6419, 0.18, 0.1864], ["O", "2c", 0.7104, 0.3208, 0.4971], ["O", "2c", 0.9911, 0.1818, 0.1766]], "relaxed_in": "r²SCAN", "starting_structure": "a calculated one from the Materials Project"}, "values": {"mean_charges_e": {"W": 3.16, "O": -1.05}, "charges_of_unlike_sites_e": {"W1": 3.14, "W2": 3.1, "W3": 3.07, "W4": 3.19, "W5": 3.2, "O1": -1.07, "O2": -1.0, "O3": -0.95, "O4": -1.07, "O5": -1.09, "O6": -0.83, "O7": -1.08, "O8": -1.05, "O9": -1.08, "O10": -1.08, "O11": -1.06, "O12": -1.06, "O13": -1.1, "O14": -1.07}, "mean_basin_volumes_Å3": {"W": 9.2, "O": 15.3}}, "ground_state": {"method": "r²SCAN", "program": "our DFT code", "energy_above_hull_meV_per_atom": 59, "magnetic_order": "none"}, "notes_on_the_results": {"notes": ["The basins leave out 13% of the cell, where the density is under 0.001 electrons per bohr³.", "The remaining notes are on the crystal's structure and ground state.", "The crystal lies 59 meV per atom above another structure of this formula, a measured one (COD 2106293) in space group P-1."]}, "run_times": {"this_property": ["Our DFT code, r²SCAN single point with Bader charges (28 atoms, 90 k-points): 25 s on 16 vCPUs (AMD EPYC)."]}}